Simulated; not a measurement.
{"material": "amorphous Al₆₈Mg₂₃B₉ oxynitride with 9% N", "nominal_atomic_percent": {"Al": 29.24, "B": 3.87, "Mg": 9.89, "N": 5.13, "O": 51.87}, "how_its_cells_were_made": "The learned potential PET-MAD-S 1.6 cooled 6 melts of about 100 atoms (starting temperature 3200 to 3800 K) at 89 to 100 K/ps, with its pressure corrected to DFT's, to 45% of their starting temperature, and then to 300 K in a few ps. VASP, in r²SCAN+rVV10 without spin, then relaxed each glass's atoms and volume at 0 K. Springs kept the hot anions from pairing. So fast a quench leaves more disorder than a real glass has, and the composition may really crystallise or unmix.", "cell": "Number 5 of 6. One cell's values scatter about the glass's.", "atoms_in_the_cell": {"Al": 30, "B": 4, "Mg": 10, "N": 6, "O": 52}, "structure": {"method": "A learned potential's quench, last relaxed in r²SCAN+rVV10 by our DFT code.", "cubic_cell_side_angstrom": 10.386, "positions_angstrom": {"Al": [[6.51, 3.55, 2.44], [0.85, 5.34, 8.36], [3.16, 3.7, 4.6], [9.41, 5.94, 4.66], [1.29, 4.95, 2.8], [6.61, 0.27, 3.11], [2.66, 9.25, 4.87], [6.8, 2.23, 5.1], [6.77, 5.19, 5.2], [8.84, 3.43, 7.09], [9.04, 4.01, 10.35], [3.88, 4.97, 9.34], [9.76, 6.79, 1.47], [7.63, 1.77, 0.77], [3.44, 9.75, 7.79], [0.01, 1.53, 9.28], [2.03, 0.16, 0.41], [1.59, 3.4, 0.41], [6.23, 8.66, 8.51], [3.97, 5.2, 1.73], [10.01, 9.18, 4.66], [4.31, 4.22, 6.76], [9.56, 9.76, 1.63], [0.61, 3.68, 5.45], [7.65, 8.73, 5.74], [7.82, 7.67, 3.39], [3.95, 8.75, 10.1], [9.13, 0.01, 7.75], [7.23, 8.87, 0.57], [4.42, 1.04, 5.92]], "B": [[3.0, 7.38, 8.19], [3.73, 0.08, 2.57], [9.31, 1.51, 4.55], [2.27, 7.35, 1.34]], "Mg": [[2.05, 6.61, 5.2], [6.58, 1.22, 8.1], [6.75, 6.08, 0.75], [4.95, 1.02, 0.3], [5.07, 7.81, 3.16], [8.46, 6.36, 8.87], [6.29, 3.87, 8.9], [5.08, 7.14, 6.16], [0.62, 8.3, 9.34], [1.28, 1.49, 3.04]], "N": [[4.34, 8.06, 8.36], [7.81, 0.03, 1.45], [0.66, 5.25, 4.49], [2.28, 8.55, 0.51], [2.65, 6.01, 8.45], [1.2, 6.47, 1.73]], "O": [[9.45, 1.79, 7.78], [7.56, 10.0, 8.4], [8.24, 4.28, 8.66], [4.99, 0.39, 7.45], [10.28, 0.61, 4.22], [5.68, 5.26, 6.57], [7.02, 9.16, 4.14], [9.02, 9.8, 6.12], [8.01, 1.36, 4.11], [6.4, 6.68, 4.36], [8.87, 7.58, 5.12], [7.13, 2.61, 6.77], [6.4, 2.05, 9.82], [6.08, 1.85, 2.11], [8.41, 4.98, 5.81], [3.31, 10.38, 9.46], [9.4, 8.74, 3.05], [9.51, 8.32, 0.55], [10.24, 6.75, 8.38], [4.92, 9.8, 2.62], [0.96, 3.36, 2.04], [1.8, 2.66, 4.65], [9.22, 2.18, 10.36], [6.58, 8.09, 6.88], [3.67, 6.95, 1.71], [3.09, 4.6, 3.12], [2.77, 10.38, 3.54], [3.15, 4.28, 0.43], [2.1, 8.39, 7.81], [0.44, 4.28, 9.79], [5.48, 5.4, 9.83], [4.29, 2.8, 5.66], [3.1, 5.01, 5.79], [5.59, 9.45, 10.27], [0.04, 10.16, 8.93], [3.37, 0.89, 1.5], [5.67, 0.93, 4.72], [6.79, 7.72, 1.89], [7.84, 3.53, 1.32], [7.18, 7.63, 9.61], [8.84, 6.2, 2.97], [8.77, 5.74, 0.39], [4.33, 3.58, 8.34], [9.54, 2.65, 5.3], [1.16, 8.42, 4.96], [3.75, 7.85, 4.85], [6.57, 3.73, 4.21], [5.63, 4.97, 2.05], [1.59, 1.83, 9.98], [0.64, 0.31, 1.51], [2.99, 0.01, 6.15], [0.28, 4.13, 7.12]]}}, "density": {"method": "The volume that VASP's r²SCAN+rVV10 gave after the learned potential's quench.", "known_error": "It was 4% from the measured density (root mean square) in 45 oxide glasses and dense films.", "g_per_cm3": 2.98}, "thermal_conductivity": {"method": "Calculated by the harmonic theory of Allen and Feldman, in r²SCAN+rVV10 without spin, by our plane-wave PAW DFT code. That relaxed the cell's atoms again at its volume, to 0.003 eV/Å, and found its force constants by perturbation theory, at 500 eV and Γ. They were interpolated to 4×4×4 wavevectors, with the long-ranged forces of the Born charges. A mode's diffusivity sums its couplings to the others by the heat flux, and we gave that sum's delta function a Gaussian's standard deviation of 1.5 meV, which is four spacings of the lower half of the modes. The modes have Bose–Einstein statistics, and the structure is frozen at every temperature. Anharmonicity, the long free paths of sound waves, any electrons' heat and a film's interfaces are left out.", "known_error": "It usually reads low, and it failed its check on films. For about 55 bulk oxide glasses at room temperature, it gave a median 0.8 of the measured value, and 0.65 to 1.1 for eight in ten. About a quarter of those were measured as diffusivities, which we multiplied by our own heat capacities. For 19 oxide and nitride films the median was 0.8 too, but that range was 0.5 to 1.6, and it predicted the changes between one laboratory's films no better than assuming none. In–Zn and In–Ga–Zn oxides read 0.45 to 0.75, and no oxide of Hf or Zr could be checked. Other temperatures are nearly unchecked, and the cold values can be much lower still, as Si₃N₄'s was at 100 K.", "at_300_k_w_per_m_k": 1.35, "along_x_y_and_z_at_300_k_w_per_m_k": [1.34, 1.38, 1.34], "by_temperature_w_per_m_k": {"100 K": 0.531, "150 K": 0.837, "200 K": 1.07, "250 K": 1.23, "300 K": 1.35, "400 K": 1.51, "500 K": 1.59, "600 K": 1.65}}, "dielectric_response": {"method": "Perturbation theory in r²SCAN+rVV10 by our DFT code, on a shifted 2×2×2 mesh, with the ions' part from the harmonic modes at Γ. One soft mode can dominate that part in a cell.", "known_error": "These weren't themselves checked against measurements. In 356 oxide cells both constants were a median 2% above those of a method in VASP, whose static constant erred by about 25% against measured oxides. That one was 1.6 to 1.8 times too high for five of nine films with much La or Zr, and only 0.4 to 0.6 of the four highest measured constants, those of Nb₂O₅, SrTa₂O₆, LaLuO₃ and a bismuth borate.", "electronic_dielectric_constant": 2.89, "static_dielectric_constant": 9.63, "mean_born_charges_e": {"Al": 2.67, "B": 1.95, "Mg": 2.05, "N": -2.1, "O": -1.84}}, "run_times": ["r²SCAN+rVV10 relaxation, perturbation theory with a field and Allen–Feldman sums in our DFT code (102 atoms): 365 s on 16 vCPUs (AMD EPYC)."]}